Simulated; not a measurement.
{"formula": "Na2Nb4O11", "space_group": "Cc", "property": "elastic stiffness", "method": {"name": "r²SCAN, from the stresses under strains of about 1% with the atoms relaxed, at 0 K", "program": "dft", "known_error": "In our tests of r²SCAN on semiconductors and insulators without moments, the bulk modulus was typically 6% from the measured one (167 crystals), and the shear modulus 4%, mostly too high (57)."}, "notes": ["The constants are the independent ones, in Voigt's notation, with x along a and y in the plane of a and b.", "The first three moduli are a polycrystal's, as Hill's means of Reuss's and Voigt's bounds, and they give the sound speeds and the Debye temperature. The hydrostatic bulk modulus is a single crystal's, in the limit of zero pressure. The minimum conductivity is Cahill's estimate of what vibrations alone would carry in the same solid fully disordered, at high temperature, and isn't the crystal's.", "An elastically stable crystal can still have unstable vibrations.", "The remaining notes are on the crystal's structure and ground state.", "In a wide-gap oxide of Ti, V, Nb, Ta, Mo or W, the gap in r²SCAN is typically 0 to 15% below the measured edge of absorption, by our tests."], "values": {"bulk_modulus_GPa": 132, "shear_modulus_GPa": 54.3, "young_modulus_GPa": 143, "poisson_ratio": 0.32, "elastically_stable": true, "elastic_constants_GPa": {"C11": 155, "C12": 121, "C13": 73.6, "C22": 297, "C23": 74.1, "C33": 265, "C44": 79.4, "C55": 56.0, "C66": 23.9, "C15": -13.7, "C25": -10.0, "C35": -17.9, "C46": -2.1}, "density_g_per_cm3": 4.77, "hydrostatic_bulk_modulus_GPa": 124, "bulk_modulus_bounds_GPa": [124, 139], "shear_modulus_bounds_GPa": [46.8, 61.7], "universal_anisotropy_index": 1.7, "bulk_over_shear_modulus": 2.43, "young_moduli_along_x_y_z_GPa": [97.7, 201, 226], "linear_compressibilities_along_x_y_z_per_TPa": [4.82, 0.9, 2.33], "longitudinal_sound_speed_km_per_s": 6.54, "transverse_sound_speed_km_per_s": 3.37, "mean_sound_speed_km_per_s": 3.78, "debye_temperature_K": 489, "minimum_lattice_thermal_conductivity_W_per_m_K": 1.4}, "measured": ["Measured on Na2Nb4O11 (C2/c): density 4.75 g/cm³ (directly measured density)."], "structure": {"cell": {"a": 11.039, "b": 6.122, "c": 12.738, "beta": 106.21}, "sites": [["Na", "4a", 0, 0.2386, 0], ["Na", "4a", 0.1775, 0.2477, 0.5122], ["Nb", "4a", 0.087, 0.1252, 0.7477], ["Nb", "4a", 0.2694, 0.4224, 0.2587], ["Nb", "4a", 0.3289, 0.2401, 0.0021], ["Nb", "4a", 0.4152, 0.0764, 0.7602], ["O", "4a", 0.0125, 0.1358, 0.5983], ["O", "4a", 0.0915, 0.4841, 0.7568], ["O", "4a", 0.172, 0.1367, 0.9197], ["O", "4a", 0.2076, 0.1332, 0.2567], ["O", "4a", 0.2506, 0.2479, 0.7292], ["O", "4a", 0.2572, 0.4103, 0.1026], ["O", "4a", 0.3234, 0.5132, 0.9156], ["O", "4a", 0.3586, 0.0118, 0.6028], ["O", "4a", 0.4356, 0.2537, 0.2894], ["O", "4a", 0.4302, 0.0897, 0.9171], ["O", "4a", 0.478, 0.3638, 0.7618]], "relaxed_in": "r²SCAN", "starting_structure": "a measured one from the Crystallography Open Database"}, "ground_state": {"method": "r²SCAN", "program": "dft", "energy_above_hull_meV_per_atom": 6, "magnetic_order": "none"}, "run_times": {"this_property": ["r²SCAN relaxation in a fixed cell for the elastic constants, 7 runs (34 atoms, 50 k-points): from 1.7 min (6 steps) to 15 min (12 steps) on 4 vCPUs, summing to 38 min.", "r²SCAN relaxation in a fixed cell for the elastic constants, 2 runs (34 atoms, 50 k-points): 5 s (6 steps) and 6 s (7 steps) on one H100 GPU.", "Together these used 2.5 vCPU-hours and 10 s of an H100."]}}